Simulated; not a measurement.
{"formula": "Sc4InAl3", "space_group": "Pmma", "property": "magnetic ground state among collinear orders", "method": {"name": "r²SCAN", "program": "dft", "known_error": "On metals with no moment on V to Ni or in an f shell in our tests, it told rightly whether a magnet has a net moment or is an antiferromagnet in 4 of 7, gave moments to 7 of 18 that have no magnetic order, and made weak magnets' moments several times too large. Its competing phases and elements may have used any of our builds. Put on one zero, their energies agreed within 0.13 meV per atom in nine of ten, but about one magnetic run in fifty ended in another state."}, "notes": ["The moments are spins alone, and a site's is that within a sphere whose radius is about 0.4 of its atom's shortest bond.", "A label such as Sc1 counts that element's sites, in the structure's order."], "caution": "Some of these results are doubtful; see the notes after them.", "structure": {"cell": {"a": 9.908, "b": 6.269, "c": 5.163}, "sites": [["Sc", "4g", 0, 0.2554, 0], ["Sc", "4k", 0.25, 0.2548, 0.3736], ["In", "2c", 0, 0, 0.5], ["Al", "2d", 0, 0.5, 0.5], ["Al", "2e", 0.25, 0, 0.8678], ["Al", "2f", 0.25, 0.5, 0.8593]], "relaxed_in": "r²SCAN", "starting_structure": "a calculated one from the Alexandria database"}, "values": {"magnetic_order": "antiferromagnetic", "kind_of_order_is_decided_in_this_method": true, "net_moment_μB_per_formula_unit": 0.0, "site_moments_μB": {"Sc1": [0.23, -0.23]}, "list_of_orders": [{"order": "the ground state's order (spins opposed in all of the Sc1–Sc1 pairs at 4.95 Å and none at 5.16 Å)", "energy_meV_per_magnetic_atom": -6.4}, {"order": "spins opposed in all of the Sc1–Sc2 pairs at 3.14 Å, none at 4.06 Å, none of the Sc1–Sc1 pairs at 4.95 Å and all at 5.16 Å", "energy_meV_per_magnetic_atom": -5.7}, {"order": "spins opposed in none of the Sc1–Sc2 pairs at 3.14 Å, all at 4.06 Å, half of the Sc1–Sc1 pairs at 4.95 Å and all at 5.16 Å", "energy_meV_per_magnetic_atom": -4.3}, {"order": "parallel spins", "energy_meV_per_magnetic_atom": 0}]}, "ground_state": {"method": "r²SCAN", "program": "dft", "energy_above_hull_meV_per_atom": 28}, "notes_on_the_results": {"notes": ["By their coarse meshes of k-points, the list's energies can be several meV off.", "Spins are parallel out to 3.20 Å, and opposed in all of the Sc1–Sc1 pairs at 4.95 Å and in none at 5.16 Å. The spins form alternating (100) layers, 5.0 Å apart. DFT often gives a metal weak moments that the real one lacks, so this one's may not be real.", "This is the lowest state found from 26 collinear starts. The list's distances and energies, per magnetic atom, are from rougher runs with fewer k-points, on the structure relaxed from parallel spins. With the two compared states relaxed and with the full k-points, this state lies 6.0 meV per magnetic atom below parallel spins. The list leaves out further states, from −3.9 up. The atoms that count as magnetic here are half of the Sc."]}}